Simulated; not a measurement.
{"title": "Selective deposition: binding and first reactions of Hf(NMe₂)₄ [tetrakis(dimethylamido)hafnium] on bare Pt(111)", "notation": "A star marks what is bound to the surface. NMe₂ is dimethylamido.", "series": [{"series": "Selective deposition: Hf(NMe₂)₄ [tetrakis(dimethylamido)hafnium] on each surface", "what_changes": "the surface"}, {"series": "Selective deposition: each precursor on bare Pt(111)", "what_changes": "the precursor"}], "method": {"slab": "The slab was cut from the bulk crystal, with 4 atomic layers. The lowest 2 are held at the bulk's places. For this record DFT relaxed all but the 32 held atoms of the slab's 64 (Pt₆₄), in a periodic cell of 11.10 by 11.10 Å at 120° (1.07 nm²) that is 30 Å high.", "dft": "Plane-wave PAW DFT, with a cutoff of 570 eV (around which the plane waves fade out), a 3×3 mesh of k-points centred on Γ, Gaussian smearing of 0.2 eV and a dipole correction. Each gas is one molecule in a box, at the same cutoff. Structures were converged on r²SCAN+rVV10's own forces, to 0.03 eV/Å unless a doubt says otherwise, by our optimiser, in which a learned potential only chooses the next point. Each energy is then a single point with a search for lower electronic states, magnetic ones included. The values in optB88-vdW, rev-vdW-DF2 and RPBE are such single points on r²SCAN+rVV10's structures, and not those methods' own minima or saddles. RPBE has no dispersion term, so can put a state that dispersion binds, as it does a large adsorbed molecule, far too high.", "search_for_poses": "Poses of the whole molecule were proposed by the learned potential PET-MAD-S 1.6.0 and another learned potential, from 240 starts and by brief heating. DFT relaxed 5 of the lowest. The bound state is the lowest that stayed whole, of those and of the reactions' own starts, and a lower one may exist.", "search_for_reactions": "The sorts of reaction were chosen by rule, from the molecule's groups and the face's sites. Each was searched with the potential PET-MAD (PET-MAD-S 1.6, learned from r²SCAN without spin), with D3(BJ) added, from many docked starts at a few sites of each kind and from the lowest poses, by climbing from half-made bonds and by driving them. DFT followed the likeliest paths of the likeliest sorts, going by their tops and by how firmly their products are held. A product is its own path's, and a lower one may lie at another site. A saddle has a negative curvature in DFT, and was followed down on both sides. No barrier was searched for between the gas, the bound state and a path's own start. A lower path, or another reaction altogether, may exist.", "warnings": "The optimiser's points go through the program's interface for dynamics, which can warn of a trajectory's energy whenever the search jumps to an unrelated structure. A real change of electronic state at a given structure shows against its single point, and is then listed as a doubt.", "states": "All of these are r²SCAN+rVV10's, unless a key names another method. An atom's number is its place in the cell, and a bonded neighbour is any atom within about 1.3 times the sum of the covalent radii, which at a saddle can be a mere contact. Energies count from the surface before the step, with any arriving gas far away. An imaginary wavenumber is from DFT's curvature along a direction that the optimiser's model gave, so its size is a lower limit. Where a molecule has no bound empty level, its LUMO is a state of its box. A d band's centre is taken from 10 eV below the Fermi level to 5 eV above. The dipole is the whole cell's, and is positive where its positive end is on top. Lists of vibrations hold the other atoms still, and so can give a smaller imaginary one. Positions are those of the molecule and the atoms that hold it, with the vacuum along +z."}, "known_errors": ["This method's transition states missed our check against measurements: r²SCAN+rVV10 put 18 of 19, mostly of small molecules on silicon and metals, lower against the gas than experiments do, and was off by 0.38 eV on average (76% of their mean size, or 3.7 decades in a rate at 250 °C), and rev-vdW-DF2 by 0.30 eV (59%). A second check judged r²SCAN+rVV10's mean errors by pass marks that we fixed beforehand. Its measurements are mostly of small molecules, and its desorptions mostly of weakly bound ones, near 200 K. The 55 free-energy barriers to desorption from metals were 22% off, mostly too high, which passes, but is no better than guessing one value for all (rev-vdW-DF2 was 30% off, mostly too low, and misses). Without Au and Ag r²SCAN+rVV10's error is 32%, which would miss. The 31 on bare oxides and graphite were 18% off, which passes (rev-vdW-DF2 was 29% off, and misses). The 20 prefactors of desorption were 1.5 decades off, mostly too high, which only just passes, but is no better than guessing one value for all. The 16 free-energy barriers to a first reaction on metals were 26% off, mostly too low, which misses (rev-vdW-DF2 was 26% off, mostly too low, and misses). The 14 free-energy barriers to a layer's decomposition on metals were 51% off, mostly too high, which misses, and is no better than guessing one value for all (rev-vdW-DF2 was 50% off, and misses). The worst was four times too high, in a perfect layer that left its fragments no free site, and 3 more layers gave no value. The 10 chances that a precursor reacts at a collision were 4.2 decades off, too high in 8, which misses, and is no better than guessing one value for all (rev-vdW-DF2 was 4.0 decades off, too high in 8, and misses). About half of those references are our estimates from the dose that saturates a face, whereas the calculation is for its best site. The 12 chances that H₂ or CH₄ reacts at a collision with a metal were 1.6 decades off, too high in 12, which passes (rev-vdW-DF2 was 1.0 decades off, too high in 10, and passes). The 43 full layers' densities were 27% off, which misses. On metals the outcome was right for 42 of 43 molecules that react on heating, and 18 of 27 that leave whole, which misses. Another 5 of its slowest cases hadn't ended. No rate was checked for a precursor of Mo, Ru or Hf, on a native oxide, or for any precursor on a layer.", "In r²SCAN+rVV10, 39 bound states moved by 0.02 eV on average (1% of the binding), and by 0.2 eV at most. The tops of 34 fastest reactions moved by 0.11 eV (11% of the barrier): four were lower by 0.1 to 0.5 eV, and three were higher, the worst by 0.8 and 1.2 eV. Once a slower reaction's top fell by 0.5 eV, which made it the fastest. Both searches share their potentials and their rules for sites, so they can miss the same path.", "Outside the rates, energies are electronic ones, extrapolated to no smearing, with no zero-point, thermal or entropy terms and no spin–orbit coupling. They hold for this slab and coverage, and the slab's size wasn't varied for this case.", "The face is one ideal slab, without steps, defects or impurities other than any that its description names, and it carries one such molecule in each cell.", "These are calculated steps on ideal slabs, and no forecast of whether or where a film grows, even where the methods agree. A rule that we built on such steps called 22 of 50 published cases of selective deposition rightly (44%), where always saying “no selectivity” gets 25."], "doubts": ["Some of these results are doubtful; see the notes after them."], "binding": {"value": {"quantity": "adsorption energy, which is negative where it binds. With its sign turned it's the barrier to desorption, if none lies in the way of adsorption", "eV": {"r²SCAN+rVV10": -4.27, "optB88-vdW": -3.66, "rev-vdW-DF2": -3.48, "RPBE": -0.19}, "agreement": "The slab's 3 methods with dispersion agree on the sign, and span 0.79 eV, or 19% of r²SCAN+rVV10's value. RPBE, without dispersion, has the same sign as r²SCAN+rVV10."}, "relaxed_poses_above_the_lowest_in_r²SCAN+rVV10_eV": "0.00, 0.25, 0.31, 0.43, 0.64. These are the relaxations' own energies, before any search for a lower magnetic state.", "held_by": "4 bonds between its Hf and the face's Pt and 2 bonds between its N and the face's Pt", "shortest_distances_Å": {"its Hf to the face's Pt": 2.8, "its N to the face's Pt": 2.09}, "its_most_stretched_bond": "Hf–N, by 15%", "states": {"the surface alone": {"bonded_neighbours_Å": {"Pt61": "9 Pt at 2.78 to 2.79", "Pt64": "9 Pt at 2.77 to 2.79"}, "bader_charges_e": {"Pt61": -0.05, "Pt64": -0.05}, "work_function_eV": 5.82, "d_band_centres_from_the_fermi_level_eV": {"Pt61": -2.42, "Pt64": -2.43}, "dipole_e_Å": 0.0}, "the free molecule": {"bonded_neighbours_Å": {"Hf65": "N76 2.03, N94 2.03, N85 2.03, N67 2.03"}, "bader_charges_e": {"Hf65": 2.4}, "homo_lumo_gap_eV": {"r²SCAN+rVV10": 4.44}}, "the bound molecule": {"bonded_neighbours_Å": {"Pt61": "9 Pt at 2.75 to 2.84, Hf65 2.80", "Pt64": "9 Pt at 2.75 to 2.84, Hf65 2.80", "Hf65": "N94 2.04, N67 2.04, N85 2.34, N76 2.35, Pt61 2.80, Pt64 2.80, Pt60 3.30, Pt49 3.31"}, "bader_charges_e": {"Pt61": -0.3, "Pt64": -0.3, "Hf65": 2.38, "sum over the atoms from the gas": 0.65}, "work_function_eV": 4.03, "dipole_e_Å": 1.05}}, "vibrations": {"method": "r²SCAN+rVV10, harmonic, with imaginary wavenumbers written as negative", "moving_atoms": "C8H24HfN4", "zero_point_energy_less_the_reactants_eV": 0.12, "wavenumbers_per_cm": [3077, 3073, 3070, 3070, 3060, 3059, 3028, 3027, 3009, 3009, 3001, 3001, 2975, 2974, 2966, 2966, 2934, 2930, 2930, 2929, 2921, 2920, 2914, 2914, 1505, 1505, 1489, 1477, 1476, 1472, 1471, 1469, 1464, 1458, 1450, 1449, 1447, 1443, 1443, 1442, 1431, 1431, 1428, 1425, 1419, 1417, 1404, 1402, 1261, 1261, 1215, 1214, 1146, 1145, 1143, 1142, 1140, 1136, 1136, 1135, 1093, 1091, 1087, 1086, 1069, 1068, 1008, 1007, 964, 952, 911, 906, 530, 527, 504, 502, 489, 473, 383, 363, 361, 353, 330, 328, 307, 296, 288, 287, 286, 280, 267, 265, 251, 245, 224, 223, 209, 198, 175, 153, 142, 126, 112, 109, 105, 88, 84, 57, 53, 40, 38]}, "positions_Å": "Pt49 0.01 6.42 13.00; Pt60 -4.15 4.01 13.00; Pt61 -2.78 6.44 12.85; Pt64 -1.36 3.98 12.85; Hf65 -2.08 5.21 15.26; C66 -0.84 2.46 16.22; N67 -1.23 3.83 16.51; C68 -0.79 4.19 17.84; H69 0.25 2.34 16.28; H70 -1.30 1.76 16.92; H71 -1.13 2.17 15.20; H72 -1.34 3.63 18.62; H73 -0.93 5.25 18.04; H74 0.28 3.96 17.98; C75 1.12 5.67 15.63; N76 -0.05 6.38 15.09; C77 -0.03 7.73 15.65; H78 2.06 6.16 15.30; H79 1.09 5.71 16.72; H80 1.14 4.63 15.30; H81 -0.13 7.67 16.74; H82 -0.85 8.33 15.25; H83 0.92 8.24 15.41; C84 -4.13 2.69 15.65; N85 -4.10 4.05 15.09; C86 -5.28 4.75 15.62; H87 -3.31 2.09 15.26; H88 -5.08 2.19 15.42; H89 -4.02 2.76 16.74; H90 -5.29 5.80 15.29; H91 -6.21 4.27 15.29; H92 -5.24 4.72 16.72; C93 -3.36 6.22 17.85; N94 -2.92 6.59 16.52; C95 -3.31 7.95 16.23; H96 -3.22 5.16 18.05; H97 -2.81 6.78 18.63; H98 -4.43 6.45 17.99; H99 -3.03 8.25 15.22; H100 -4.40 8.08 16.30; H101 -2.85 8.66 16.94"}, "reactions": [{"sort": "scission of one of its C–H bonds", "equation": "Hf(NMe₂)₄ → C₈H₂₃HfN₄* + H*, by C–H scission", "reacting_bonds": {"where_the_path's_search_began": "at a C bonded to three H and one N, with the molecule's H brought to a Pt atom bonded to nine Pt, and its C to a Pt atom bonded to nine Pt", "bonds_to_break": ["C86–H91"], "pairs_that_the_search_drew_together": ["H91–Pt56", "C86–Pt60"]}, "outcome": "One saddle was found on the path. DFT relaxed another start to a lower form of the product than the path's end, and that gives the reaction energy. No way to it was joined.", "doubts": ["Some of these results are doubtful; see the notes after them."], "values": [{"quantity": "barrier, from the bound molecule to the highest saddle", "eV": {"r²SCAN+rVV10": 0.75, "optB88-vdW": 0.75, "rev-vdW-DF2": 0.72, "RPBE": 0.79}, "agreement": "The slab's 3 methods with dispersion span 0.03 eV, or 4% of r²SCAN+rVV10's value."}, {"quantity": "energy of the highest saddle, from the reactants apart", "eV": {"r²SCAN+rVV10": -3.52, "optB88-vdW": -2.91, "rev-vdW-DF2": -2.76, "RPBE": 0.59}, "agreement": "The slab's 3 methods with dispersion agree on the sign, and span 0.76 eV, or 22% of r²SCAN+rVV10's value. RPBE, without dispersion, has the opposite sign to r²SCAN+rVV10."}, {"quantity": "reaction energy with all the products on the surface, from the reactants apart", "eV": {"r²SCAN+rVV10": -4.41, "optB88-vdW": -3.49, "rev-vdW-DF2": -3.47, "RPBE": 0.2}, "agreement": "The slab's 3 methods with dispersion agree on the sign, and span 0.94 eV, or 21% of r²SCAN+rVV10's value. RPBE, without dispersion, has the opposite sign to r²SCAN+rVV10."}], "states": [{"state": "the path's start", "is": "a minimum", "energy_eV": -4.27, "lengths_Å": {"C86–H91": 1.1, "H91–Pt56": 2.65, "C86–Pt60": 2.95}, "bonded_neighbours_Å": {"Pt56": "9 Pt at 2.75 to 2.81", "Pt60": "N85 2.09, 9 Pt at 2.79 to 2.91, Hf65 3.30", "C86": "H90 1.09, H92 1.10, H91 1.10, N85 1.47", "H91": "C86 1.10"}, "bader_charges_e": {"Pt56": -0.08, "Pt60": 0.16, "C86": 0.34, "H91": 0.01, "sum over the atoms from the gas": 0.65}, "work_function_eV": 4.03, "dipole_e_Å": 1.05, "other_bonds_since_the_reactants": "Pt49–Hf65, Pt49–N76, Pt60–Hf65, Pt60–N85, Pt61–Hf65 and Pt64–Hf65 formed"}, {"state": "the saddle", "is": "a saddle", "energy_eV": -3.52, "lengths_Å": {"C86–H91": 1.72, "H91–Pt56": 1.6, "C86–Pt60": 2.91}, "imaginary_wavenumber_per_cm": 552, "bonded_neighbours_Å": {"Pt56": "H91 1.60, 9 Pt at 2.78 to 2.86", "Pt60": "N85 2.22, 9 Pt at 2.77 to 2.87, Hf65 3.27", "C86": "H90 1.09, H92 1.09, N85 1.33", "H91": "Pt56 1.60"}, "bader_charges_e": {"Pt56": -0.04, "Pt60": 0.07, "C86": 0.57, "H91": -0.01, "sum over the atoms from the gas": 0.81}, "work_function_eV": 3.84, "dipole_e_Å": 1.16, "other_bonds_since_the_reactants": "Pt49–Hf65, Pt49–N76, Pt60–Hf65, Pt60–N85, Pt61–Hf65 and Pt64–Hf65 formed, and Hf65–N85 parted"}, {"state": "the path's end", "is": "a minimum", "energy_eV": -3.95, "lengths_Å": {"C86–H91": 2.85, "H91–Pt56": 1.54, "C86–Pt60": 2.28}, "bonded_neighbours_Å": {"Pt56": "H91 1.54, 9 Pt at 2.75 to 2.85", "Pt60": "C86 2.28, 9 Pt at 2.77 to 2.90", "C86": "H92 1.09, H90 1.09, N85 1.33, Pt60 2.28", "H91": "Pt56 1.54"}, "bader_charges_e": {"Pt56": -0.03, "Pt60": 0.0, "C86": 0.54, "H91": -0.01, "sum over the atoms from the gas": 0.78}, "work_function_eV": 4.08, "dipole_e_Å": 1.02, "other_bonds_since_the_reactants": "Pt49–Hf65, Pt49–N76, Pt61–Hf65 and Pt64–Hf65 formed"}, {"state": "the products together on the surface", "bonded_neighbours_Å": {"Pt56": "H91 1.55, 9 Pt at 2.76 to 2.88", "Pt60": "C86 2.07, 9 Pt at 2.70 to 2.90", "C86": "H90 1.09, H92 1.09, N85 1.45, Pt60 2.07", "H91": "Pt56 1.55"}, "bader_charges_e": {"Pt56": -0.03, "Pt60": 0.07, "C86": 0.3, "H91": -0.04}, "work_function_eV": 3.56, "dipole_e_Å": 1.33}], "vibrations_at_its_top": {"method": "r²SCAN+rVV10, harmonic, with imaginary wavenumbers written as negative", "moving_atoms": "C8H24HfN4", "zero_point_energy_less_the_reactants_eV": -0.07, "wavenumbers_per_cm": [3167, 3109, 3075, 3072, 3068, 3061, 3045, 3040, 3035, 3026, 3014, 3009, 2970, 2967, 2962, 2958, 2943, 2938, 2936, 2929, 2926, 2918, 2917, 1837, 1505, 1501, 1494, 1486, 1477, 1475, 1473, 1468, 1466, 1461, 1452, 1448, 1447, 1445, 1443, 1442, 1434, 1429, 1420, 1417, 1409, 1406, 1319, 1261, 1259, 1227, 1219, 1151, 1145, 1143, 1141, 1136, 1134, 1109, 1093, 1093, 1092, 1090, 1068, 1067, 1010, 964, 963, 952, 925, 909, 753, 529, 525, 524, 497, 495, 487, 385, 376, 357, 352, 322, 300, 292, 286, 283, 281, 270, 263, 256, 243, 233, 227, 220, 201, 192, 179, 162, 155, 150, 125, 118, 112, 95, 91, 78, 65, 55, 42, 39, -554]}, "positions_Å": {"the saddle": "Pt49 11.10 6.41 13.01; Pt56 4.18 4.01 12.90; Pt60 6.96 3.99 12.94; Hf65 8.98 5.23 15.20; C66 10.19 2.46 16.22; N67 9.73 3.81 16.48; C68 10.03 4.18 17.85; H69 11.28 2.39 16.36; H70 9.72 1.74 16.91; H71 9.97 2.16 15.19; H72 9.43 3.59 18.57; H73 9.83 5.23 18.04; H74 11.09 3.99 18.08; C75 12.12 5.62 15.68; N76 10.97 6.35 15.11; C77 10.99 7.70 15.69; H78 13.06 6.11 15.39; H79 12.04 5.61 16.77; H80 12.15 4.59 15.31; H81 10.86 7.62 16.78; H82 10.19 8.31 15.28; H83 11.95 8.20 15.48; C84 6.87 2.56 15.70; N85 6.81 3.93 15.15; C86 5.69 4.56 15.50; H87 7.75 2.05 15.31; H88 5.98 1.99 15.38; H89 6.92 2.61 16.79; H90 5.60 5.62 15.26; H91 4.39 4.07 14.49; H92 5.06 4.15 16.29; C93 7.37 6.08 17.64; N94 8.00 6.55 16.42; C95 7.65 7.94 16.19; H96 7.53 5.01 17.79; H97 7.76 6.60 18.52; H98 6.28 6.25 17.61; H99 8.06 8.30 15.25; H100 6.55 8.06 16.13; H101 8.01 8.58 17.00", "the products together on the surface": "Pt49 11.17 6.35 13.03; Pt50 9.70 8.86 13.06; Pt56 4.17 4.00 12.91; Pt60 6.98 4.00 12.96; Pt61 8.23 6.40 12.97; Hf65 9.58 7.02 15.27; C66 11.39 4.73 15.67; N67 11.49 6.11 15.16; C68 12.73 6.70 15.68; H69 12.19 4.10 15.24; H70 11.47 4.75 16.76; H71 10.44 4.27 15.37; H72 12.70 6.69 16.78; H73 12.86 7.72 15.31; H74 13.60 6.12 15.34; C75 10.80 9.90 15.71; N76 9.61 9.18 15.22; C77 8.43 9.91 15.70; H78 11.72 9.37 15.47; H79 10.72 10.05 16.80; H80 10.86 10.89 15.23; H81 8.38 9.85 16.79; H82 7.52 9.51 15.26; H83 8.49 10.97 15.40; C84 6.61 6.63 15.62; N85 7.74 5.88 15.03; C86 7.42 4.47 14.93; H87 6.77 7.70 15.55; H88 5.67 6.42 15.07; H89 6.50 6.34 16.66; H90 8.28 3.85 15.20; H91 4.08 3.99 14.46; H92 6.54 4.22 15.52; C93 8.73 5.71 18.07; N94 9.43 6.73 17.31; C95 10.30 7.47 18.20; H96 9.44 5.06 18.61; H97 8.07 6.16 18.83; H98 8.13 5.08 17.42; H99 10.93 8.17 17.65; H100 9.73 8.06 18.94; H101 10.97 6.81 18.76"}, "notes_on_the_results": {"doubts": ["The program warned of the electronic state or energy of the surface before the step (unconfirmed nonmagnetic state).", "The program warned of the electronic state or energy of the path's start (unconfirmed nonmagnetic state).", "The program warned of the electronic state or energy of the saddle (unconfirmed nonmagnetic state).", "The program warned of the electronic state or energy of the path's end (unconfirmed nonmagnetic state).", "The program warned of the electronic state or energy of the products together on the surface (unconfirmed nonmagnetic state)."]}}, {"sort": "scission of its Hf–NMe₂ bond", "equation": "Hf(NMe₂)₄ → Hf(NMe₂)₃* + NMe₂*", "reacting_bonds": {"where_the_path's_search_began": "over one Pt atom", "bonds_to_break": ["Hf65–N76"], "pairs_that_the_search_drew_together": ["Hf65–Pt60", "N76–Pt60"]}, "outcome": "One saddle was found on the path. The product has a lower form, which a learned potential found and DFT relaxed, and the way to it wasn't calculated. The reaction energy is that form's.", "doubts": ["Some of these results are doubtful; see the notes after them."], "values": [{"quantity": "barrier, from the bound molecule to the highest saddle", "eV": {"r²SCAN+rVV10": 0.89, "optB88-vdW": 1.0, "rev-vdW-DF2": 0.92, "RPBE": 1.1}, "agreement": "The slab's 3 methods with dispersion span 0.11 eV, or 12% of r²SCAN+rVV10's value."}, {"quantity": "energy of the highest saddle, from the reactants apart", "eV": {"r²SCAN+rVV10": -3.38, "optB88-vdW": -2.66, "rev-vdW-DF2": -2.56, "RPBE": 0.91}, "agreement": "The slab's 3 methods with dispersion agree on the sign, and span 0.82 eV, or 24% of r²SCAN+rVV10's value. RPBE, without dispersion, has the opposite sign to r²SCAN+rVV10."}, {"quantity": "reaction energy with all the products on the surface, from the reactants apart", "eV": {"r²SCAN+rVV10": -3.76, "optB88-vdW": -3.11, "rev-vdW-DF2": -2.98, "RPBE": 0.39}, "agreement": "The slab's 3 methods with dispersion agree on the sign, and span 0.78 eV, or 21% of r²SCAN+rVV10's value. RPBE, without dispersion, has the opposite sign to r²SCAN+rVV10."}], "states": [{"state": "the saddle", "is": "a saddle", "energy_eV": -3.38, "lengths_Å": {"Hf65–N76": 3.07, "Hf65–Pt60": 2.55, "N76–Pt60": 3.24}, "imaginary_wavenumber_per_cm": 30, "bonded_neighbours_Å": {"Pt60": "Hf65 2.55, 9 Pt at 2.72 to 2.94", "Hf65": "N85 2.05, N67 2.12, N94 2.19, Pt60 2.55, Pt64 2.91, Pt61 3.09, C68 2.71", "N76": "C75 1.46, C77 1.46, Pt55 2.07"}, "bader_charges_e": {"Pt60": -0.39, "Hf65": 2.31, "N76": -0.97, "sum over the atoms from the gas": 0.68}, "work_function_eV": 3.54, "dipole_e_Å": 1.34, "other_bonds_since_the_reactants": "Pt55–N76, Pt61–Hf65, Pt61–N94, Pt64–Hf65 and Pt64–N67 formed"}, {"state": "the settled product", "bonded_neighbours_Å": {"Pt60": "Hf65 2.63, 9 Pt at 2.73 to 2.87", "Hf65": "N67 2.04, N85 2.05, N94 2.17, Pt60 2.63, Pt64 2.82, Pt61 3.11, Pt59 3.42", "N76": "C75 1.47, C77 1.47, Pt55 2.10, Pt50 2.13"}, "bader_charges_e": {"Pt60": -0.37, "Hf65": 2.3, "N76": -0.93}, "work_function_eV": 3.84, "dipole_e_Å": 1.16}], "notes_on_the_results": {"doubts": ["At the path's start Hf65–N76 parted already. No saddle was located for that, and one may lie higher.", "In the saddle the molecule comes within 2.4 Å of its periodic image, so the values are those of a crowded layer.", "The program warned of the electronic state or energy of the surface before the step (unconfirmed nonmagnetic state).", "The program warned of the electronic state or energy of the path's start (unconfirmed nonmagnetic state).", "The program warned of the electronic state or energy of the saddle (unconfirmed nonmagnetic state).", "The program warned of the electronic state or energy of the path's end (unconfirmed nonmagnetic state).", "The program warned of the electronic state or energy of the settled product (unconfirmed nonmagnetic state)."]}}], "rates": {"about": "Rates are by transition-state theory, from each named method's energies on r²SCAN+rVV10's structures, with a value for each temperature. The spread is the range of the methods' logarithms. rev-vdW-DF2 and optB88-vdW are close kin, so their agreement shows little. Gases are ideal, with their translation, rigid rotation, symmetry number and spin. Calculated vibrations are r²SCAN+rVV10's harmonic ones, of the whole molecule and of the surface's light atoms that it engages. A small imaginary one counts as real, and any under 50 cm⁻¹ is raised to that. Estimated vibrations come from a rule of ours, which turns a gas's rigid motions into soft vibrations and is fitted to calculated ones, so their prefactors are only typical ones. On 919 calculated states, most of them outside that fit, it misses the free energy's thermal part by 12% on average (about 13-fold in a rate at 280 °C), and by far more with bulky ligands, so it's shifted to match a like calculated state where there is one. Every site is taken to cover 0.2 nm², to match the calculated one, to ignore its neighbours and to trap each molecule that strikes it while it's empty. Desorption follows from that by detailed balance. “At once” marks a constant over kT/h, about 10¹³ s⁻¹, where this theory fails and no spread is given. A reaction's rate is how fast an unreacted site is converted for good, if that were its only reaction. A product can fall back until its by-product leaves, or until a further step uses it up, which is assumed to take a second. Only the time that a site spends unreacted is counted, so a rate can exceed that step's. An H atom that splits off an arriving molecule on a metal is assumed not to return. The rate includes the wait for a molecule, so it can't exceed the collisions, and methods that all reach that limit may still differ on the barrier. Tunnelling, other conformers and a weakly bound molecule's free gliding are left out, so the spread isn't the whole error. These are single steps on an ideal face, and not rates of growth.", "celsius": [150, 250, 350, 450], "gas_pressure_Pa": 10, "log10_collisions_with_a_site_per_second": [4.1, 4.1, 4.0, 4.0], "the_whole_molecule": {"vibrations": "calculated", "entropy_of_adsorption_J_per_mol_K_at_250_C_and_1_bar": -304, "desorption": {"log10_prefactor_per_second_at_250_C": 23.7, "arrhenius_activation_energy_eV_at_250_C": {"r²SCAN+rVV10": 4.17, "rev-vdW-DF2": 3.39, "optB88-vdW": 3.56}, "log10_rate_constant_per_second": {"r²SCAN+rVV10": [-26.0, -16.5, -10.0, -5.4], "rev-vdW-DF2": [-16.6, -8.9, -3.7, 0.1], "optB88-vdW": [-18.7, -10.6, -5.1, -1.1], "spread": [9.4, 7.6, 6.3, 5.5]}}, "log10_share_of_sites_taken_if_it_did_not_react": {"r²SCAN+rVV10": [0.0, 0.0, 0.0, 0.0], "rev-vdW-DF2": [0.0, 0.0, 0.0, 0.0], "optB88-vdW": [0.0, 0.0, 0.0, 0.0], "spread": [0.0, 0.0, 0.0, 0.0]}}, "reactions": [{"equation": "Hf(NMe₂)₄ → C₈H₂₃HfN₄* + H*, by C–H scission", "note": "By r²SCAN+rVV10 at 150 °C its H could return within a second, so its rate holds only if that H is carried off.", "vibrations": "calculated", "over_its_transition_state_from_the_bound_molecule": {"log10_prefactor_per_second_at_250_C": 13.9, "arrhenius_activation_energy_eV_at_250_C": {"r²SCAN+rVV10": 0.62, "rev-vdW-DF2": 0.6, "optB88-vdW": 0.63}, "log10_rate_constant_per_second": {"r²SCAN+rVV10": [6.5, 7.9, 8.8, 9.6], "rev-vdW-DF2": [6.8, 8.1, 9.1, 9.8], "optB88-vdW": [6.4, 7.8, 8.8, 9.5], "spread": [0.4, 0.3, 0.3, 0.3]}}, "log10_reverse_rate_constant_per_second": {"r²SCAN+rVV10": [3.9, 5.9, 7.2, 8.2], "rev-vdW-DF2": [6.1, 7.7, 8.7, 9.5], "optB88-vdW": [7.6, 8.9, 9.7, 10.4], "spread": [3.7, 3.0, 2.5, 2.2]}, "log10_chance_that_a_colliding_molecule_reacts_before_it_leaves": {"r²SCAN+rVV10": [0.0, 0.0, 0.0, 0.0], "rev-vdW-DF2": [0.0, 0.0, 0.0, 0.0], "optB88-vdW": [0.0, 0.0, 0.0, 0.0], "spread": [0.0, 0.0, 0.0, 0.0]}, "log10_rate_per_site_per_second_if_it_were_the_only_reaction": {"r²SCAN+rVV10": [4.1, 4.1, 4.0, 4.0], "rev-vdW-DF2": [4.1, 4.1, 4.0, 4.0], "optB88-vdW": [4.1, 4.1, 4.0, 4.0], "spread": [0.0, 0.0, 0.0, 0.0]}}, {"equation": "Hf(NMe₂)₄ → Hf(NMe₂)₃* + NMe₂*", "note": "By r²SCAN+rVV10 at 150 °C its product mostly falls back, so its rate rests on the assumed further step, and would be higher if that is quicker, as when its parts move apart on the metal or one of them desorbs.", "vibrations": "calculated and estimated", "over_its_transition_state_from_the_bound_molecule": {"log10_prefactor_per_second_at_250_C": 12.5, "log10_rate_constant_per_second": {"r²SCAN+rVV10": [2.0, 4.0, 5.4, 6.4], "rev-vdW-DF2": [1.6, 3.7, 5.1, 6.1], "optB88-vdW": [0.7, 3.0, 4.5, 5.6], "spread": [1.3, 1.0, 0.9, 0.8]}}, "log10_rate_per_site_per_second_if_it_were_the_only_reaction": {"r²SCAN+rVV10": [-3.6, -2.7, -2.0, -1.5], "rev-vdW-DF2": [-3.7, -2.7, -2.0, -1.5], "optB88-vdW": [-4.2, -3.1, -2.3, -1.8], "spread": [0.6, 0.4, 0.3, 0.3]}}]}, "notes_on_the_results": {"doubts": ["The program warned of the electronic state or energy of the surface alone (unconfirmed nonmagnetic state).", "The program warned of the electronic state or energy of the bound molecule (unconfirmed nonmagnetic state)."]}, "run_times": ["placing of the adsorbate's starts, by geometry alone: 6 s on 4 vCPUs (AMD EPYC).", "relaxations with a learned potential, and not DFT, 2 runs (101 atoms): 1 to 58 s each on one shared H100.", "anneals by molecular dynamics, and relaxations with a learned potential, and not DFT, 3 runs (101 atoms): 22 to 41 s each on one shared H100.", "search for poses with the learned potential PET-MAD-S 1.6.0 and D3 (101 atoms): 1,513 s on 16 vCPUs (AMD EPYC).", "r²SCAN+rVV10 relaxation, with the learned potential PET-MAD choosing the steps, 9 runs (64 to 101 atoms): 144 to 580 s each on 16 vCPUs (AMD EPYC, Intel Xeon).", "r²SCAN+rVV10 single point, with a search for lower electronic states, 7 runs (64 to 101 atoms): 2,358 to 3,336 s each on 16 vCPUs (AMD EPYC).", "r²SCAN+rVV10 relaxation of a molecule in the DFT code, with the learned potential PET-MAD choosing the steps (37 atoms): 141 s on 16 vCPUs (AMD EPYC).", "r²SCAN+rVV10 single point of a molecule in the DFT code, with a search for lower electronic states (37 atoms): 52 s on 16 vCPUs (AMD EPYC).", "search for the step's paths with the learned potential PET-MAD and D3(BJ), 2 runs (101 atoms): 2,242 to 2,799 s each on 16 vCPUs (Intel Xeon).", "r²SCAN+rVV10 search for saddles and their ends in the DFT code, with the learned potential PET-MAD choosing the steps, 2 runs (101 atoms): 4,095 to 4,333 s each on 16 vCPUs (AMD EPYC).", "a run of the DFT code that needed more memory, 4 runs (101 atoms): 575 to 884 s each on 16 vCPUs (AMD EPYC).", "r²SCAN+rVV10 single point, with a search for lower electronic states, 4 runs (101 atoms): 1,291 to 1,826 s each on 32 vCPUs (AMD EPYC, Intel Xeon).", "rev-vdW-DF2 single point of a molecule in the DFT code, with a search for lower electronic states (37 atoms): 38 s on 16 vCPUs (AMD EPYC).", "optB88-vdW single point of a molecule in the DFT code, with a search for lower electronic states (37 atoms): 36 s on 16 vCPUs (AMD EPYC).", "RPBE single point of a molecule in the DFT code, with a search for lower electronic states (37 atoms): 26 s on 16 vCPUs (AMD EPYC).", "rev-vdW-DF2 single point, with a search for lower electronic states, 4 runs (64 to 101 atoms): 351 to 1,589 s each on 16 vCPUs (AMD EPYC, Intel Xeon).", "optB88-vdW single point, with a search for lower electronic states, 4 runs (64 to 101 atoms): 359 to 1,569 s each on 16 vCPUs (AMD EPYC, Intel Xeon).", "RPBE single point, with a search for lower electronic states, 4 runs (64 to 101 atoms): 391 to 859 s each on 16 vCPUs (AMD EPYC, Intel Xeon).", "rev-vdW-DF2 single points on 3 structures in the DFT code, with a search for lower electronic states, 2 runs (101 atoms): 2,257 to 2,392 s each on 16 vCPUs (AMD EPYC).", "optB88-vdW single points on 3 structures in the DFT code, with a search for lower electronic states, 2 runs (101 atoms): 2,084 to 2,447 s each on 16 vCPUs (AMD EPYC).", "RPBE single points on 3 structures in the DFT code, with a search for lower electronic states, 2 runs (101 atoms): 1,942 to 2,210 s each on 16 vCPUs (AMD EPYC).", "r²SCAN+rVV10 force constants by finite differences in the DFT code, 16 runs (37 to 101 atoms): 2,555 to 7,595 s each on 16 vCPUs (AMD EPYC, Intel Xeon)."]}